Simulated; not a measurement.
{"formula": "Sr2VO4Cl", "space_group": "Pbcm", "property": "large polarons", "method": {"name": "r²SCAN, by Fröhlich's model and Feynman's solution of it, from the band masses, the Born charges and the vibrations at Γ", "program": "dft", "known_error": "In our tests on six simple semiconductors and halides, the electrons' coupling lay within 20% of the value that follows from measurements in five (listed by Devreese, arXiv:cond-mat/0004497) and was half of it in CuCl (whose measured phonon we took from memory), and holes, edges of d or f bands and compounds of Pb, Bi or Po weren't tested."}, "notes": ["Masses are in electron masses, at the polar phonons' energy from each band edge, and α is the Fröhlich coupling. The model leaves out short-range forces, which can trap a carrier whatever its α.", "Here k is in the reciprocal vectors of the cell that is given.", "The remaining notes are on the crystal's structure and ground state.", "In our tests on thirteen oxides of pentavalent V, the gap in r²SCAN was from 13% narrower than the measured one to 30% wider, and more often wider."], "caution": "Some of these results are doubtful; see the notes after them.", "structure": {"cell": {"a": 6.554, "b": 7.505, "c": 11.493}, "sites": [["Sr", "4c", 0.1242, 0.25, 0], ["Sr", "4d", 0.364, 0.5335, 0.25], ["V", "4c", 0.6272, 0.25, 0], ["O", "8e", 0.2168, 0.5738, 0.0293], ["O", "8e", 0.4716, 0.2259, 0.619], ["Cl", "4d", 0.0121, 0.8118, 0.25]], "relaxed_in": "r²SCAN", "starting_structure": "a calculated one from the Materials Project"}, "values": {"electron_frohlich_coupling": 7.71, "electron_polaron_binding_meV": null, "electron_polaron_mass_m_e": null, "hole_frohlich_coupling": 7.14, "hole_polaron_binding_meV": null, "hole_polaron_mass_m_e": null, "mean_longitudinal_polar_phonon_meV": 40}, "ground_state": {"method": "r²SCAN", "program": "dft", "energy_above_hull_meV_per_atom": 0, "magnetic_order": "none"}, "notes_on_the_results": {"notes": ["ε∞ is 3.14 and ε₀ is 8.52, and 1/ε∞ − 1/ε₀, as a mean over directions, is 0.201. The longitudinal polar modes that screen most lie between 23 and 112 meV. One mean stands for them only roughly.", "Electrons, at the zone-boundary point k = (0.5, 0, 0): the conductivity mass is 3.5, and α uses ⟨√m⟩² = 3.9. Summed over the polar modes, α is 7.71, and with a mean phonon of 41 meV the length √(ħ/2mω) is 4.9 Å. The polaron is bound by 374 meV, and its mass is 220. With the band's anisotropy, the coupling is taken to add to the polaron's mass as α = 9.01 would in a round band. By direction and band, the masses run from about 2.4 to 12 or more, so one mass stands for them only roughly. The polaron's binding and mass count as no value, since so strongly coupled a carrier may well trap itself and hop, which a large polaron's model doesn't describe.", "Holes, at the zone-boundary point k = (0.5, 0, 0): the conductivity mass is 2.7, and α uses ⟨√m⟩² = 3.4. Summed over the polar modes, α is 7.14, and with a mean phonon of 41 meV the length √(ħ/2mω) is 5.3 Å. The polaron is bound by 338 meV, and its mass is 140. With the band's anisotropy, the coupling is taken to add to the polaron's mass as α = 8.71 would in a round band. By direction and band, the masses run from about 1.4 to 11 or more, so one mass stands for them only roughly. The polaron's binding and mass count as no value, since so strongly coupled a carrier may well trap itself and hop, which a large polaron's model doesn't describe."]}, "run_times": {"this_property": ["r²SCAN DFPT Γ-point phonons, permittivity and Born charges with their ground state (32 atoms, 18 k-points, further k-points of its own for the field's response): 2.2 min on 16 vCPUs (Intel Xeon).", "r²SCAN single point with band energies (32 atoms, 18 k-points, bands at 56 k-points): 39 s on 16 vCPUs (Intel Xeon).", "Together these used 46 vCPU-minutes."]}}